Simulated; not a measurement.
{"formula": "BaAl3", "space_group": "Pmma", "property": "orbital make-up of the electronic states", "method": {"name": "r²SCAN, with Löwdin's projections of the states", "program": "our DFT code", "known_error": "In our tests on 61 crystals, our DFT code and VASP agreed within 0.05 eV on a centre and 1 point on a share nine times in ten, but another choice of orbitals often changes a share by 10 to 60% of itself, and typically moves a centre by 0.1 eV, or by 0.3 for an early metal's d and 0.7 for a metal's p."}, "notes": ["Our DFT code projects the states on free atoms' orbitals, made orthogonal by Löwdin's method, and our own script averages over energy, so counts and shares are approximate.", "A shell's centre is the mean energy of the middle 80% of its filled states, over all its element's atoms, and its marks are the means around their 10% and 90% points. Its count includes its share of the bonds, so a formally empty shell has one too.", "Energies are from the Fermi level, and states are counted down to −17 eV. A shell may have gaps between its marks, so its centre is a mean and needn't be a level. Weight in a distant band can pull a mark far out, and the centre too.", "Densities of states are of both spins, and are converged to about 5%, except beside narrow peaks and in dips. Those at the Fermi level are averaged over about 0.1 eV, so beside a steep edge they take in its tail.", "The rest of the states lies in shells that aren't named, such as most elements' outer s, or in no orbital, as between the atoms. Most metals' empty p shells aren't projected on, so their neighbours' counts and shares take in part of that weight.", "The empty d shell of Ba is projected on for the shares, and not for the counts.", "The d shell of Ba is wide enough to take in part of the neighbours' states, so its weight at the Fermi level can be too high.", "These states are calculated without spin–orbit coupling, which would split Ba 5p."], "structure": {"cell": {"a": 5.752, "b": 4.385, "c": 8.119}, "sites": [["Ba", "2e", 0.25, 0, 0.3353], ["Al", "2b", 0, 0.5, 0], ["Al", "2e", 0.25, 0, 0.9113], ["Al", "2f", 0.25, 0.5, 0.7116]], "relaxed_in": "r²SCAN", "starting_structure": "a calculated one from the Alexandria database"}, "values": {"filled_shells": {"Ba 5p": {"electrons_per_atom": 5.9, "centre_eV": -14.03, "lower_mark_eV": -14.3, "upper_mark_eV": -13.5}, "Al 3p": {"electrons_per_atom": 2.4, "centre_eV": -3.13, "lower_mark_eV": -7.9, "upper_mark_eV": -0.7}}, "states_at_the_fermi_level_per_eV_per_atom": 0.29, "mean_states_per_eV_per_atom_in_ranges_from_the_fermi_level": {"−1.5 to 0 eV": 0.44, "−0.3 to 0 eV": 0.34, "0 to 0.3 eV": 0.3, "0 to 1.5 eV": 0.53}, "shares_at_the_fermi_level_percent": {"Al 3p": 52, "Ba 5d": 29, "the rest": 20}, "states_at_the_fermi_level_per_eV_per_atom_of_its_element": {"Ba 5d": 0.34, "Al 3p": 0.2}}, "ground_state": {"method": "r²SCAN", "program": "our DFT code", "energy_above_hull_meV_per_atom": 50, "magnetic_order": "none"}, "notes_on_the_results": {"notes": ["Within 1.5 eV of the Fermi level the density of states, per eV and atom and averaged over about 0.1 eV, is highest (0.80) at +1.35 eV. Within 1.5 eV of the Fermi level it is lowest (0.28) at +0.10 eV."]}, "run_times": {"this_property": ["Our DFT code, r²SCAN single point with density of states, 2 runs (8 atoms, 240 k-points, 1,440-point k-mesh for the density of states): 23 to 27 s each on 16 vCPUs (Intel Xeon).", "Of these, the runs added for the analysis of the shells (methods run: r²SCAN) used 7.2 vCPU-minutes.", "Of these, the runs added for the analysis of the Fermi level (methods run: r²SCAN) used 6.1 vCPU-minutes.", "A calculation may also rest on runs that weren't added for it."]}}